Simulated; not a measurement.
{"property": "core-level binding energies and their shifts (XPS)", "surface": "bare Ta(110)", "species": "ZnEt2 (diethylzinc), after a reaction on the surface. It is split into C2H5Zn (bonded to the surface's Ta) and C2H5 (bonded to the surface's Ta). Within the adsorbate 1 Zn–C bond opened.", "structure_from": "r²SCAN+rVV10 in our DFT code relaxed it, after a search with a learned potential. That search was for the whole adsorbate and met this product on the way, so other products may lie lower, and the barrier to it wasn't calculated. In that functional it lies at -3.23 eV from the clean slab and the free adsorbate.", "series": ["Core levels of the products of the adsorption of ZnEt2 on the close-packed faces of bare metals, changing the metal"], "slab": "The slab was cut from the bulk crystal, with 4 atomic layers. The lowest 2 are held at the bulk's places. Here its cell has 64 Ta, Zn, 4 C and 10 H in all, on 1.23 nm², which makes 0.81 of the added species per nm².", "definition": "A binding energy is the energy that takes one electron out of that atom's core shell, with the other electrons relaxed and the nuclei held, as in the main line of an X-ray photoelectron spectrum (XPS). It counts from the Fermi level. For a shift from a gas, the clean face's work function is added. A shift is this line less the other, so that a positive one is a higher binding energy. Its initial-state part is the change in the depth of the shell's Kohn–Sham level without a hole, and its final-state part is the rest, which is negative where the hole is better screened. Satellites, multiplets and vibrations are left out.", "method": "Plane-wave PAW DFT in VASP 6.6.1, in r²SCAN, RPBE and PBEsol, all on that one structure, with a cutoff of 450 eV, real-space projectors, Gaussian smearing of 0.15 eV, a shifted 3×3 mesh, and the Coulomb kernel cut off across the vacuum. The PAW files are Ta_pv, Zn, C and H. Each energy is the difference of two self-consistent total energies, with and without the hole (ΔSCF). The hole is spherical and has no spin, and the rest of the core is frozen. The runs have no spin. The electron goes to the Fermi level. Our own classical correction, for a charge and its mirror image with the calculated dipole, takes out the repulsion of the hole's periodic images. Charges are Bader's, from critic2, and count the hole's own. They're only a rough guide to a shift, since a hole makes its atom's basin swell, and the border between two atoms of one element moves easily. So a species' gain of Bader electrons overstates what the hole draws from the slab, most of all where its atom is bonded to the surface. A bond here is a distance within about 0.4 Å of the sum of two covalent radii.", "scale": "The calculation gives only differences, so each functional is made to match one measured line of each element, which no shift depends on: Zn 2p3/2 at 1021.8 eV from the Fermi level in zinc (as given by the X-Ray Data Booklet); C 1s at 290.84 eV in CH4 gas (as given by Wang and Chong, 2025); Ta 4f7/2 at 21.6 eV from the Fermi level in tantalum (as given by the X-Ray Data Booklet).", "known_errors": "Our lab check was on faces of metals, clean and with atoms or small molecules. r²SCAN missed 19 measured shifts of the substrate's own top atoms by 0.07 eV on average, or 20% of their mean size (RPBE by 0.06 eV and PBEsol by 0.06 eV), and by 0.1 at most, and had the right sign in 15 of the 15 of 0.2 eV or more. It missed 34 binding energies by 0.20 eV on average, or 0.05% (RPBE by 0.26 eV and PBEsol by 0.27 eV), and by 0.7 at most. In a change of those from one species or surface to another it missed by 0.29 eV, or 23% of the changes' mean size. That met our own marks. It had no case like this one, with such a species on this sort of substrate, so these values' errors may be larger. The scale of Zn is set in a metallic crystal, and carries over to other materials less well. On such scales r²SCAN's binding energies of gases were off from measurements by -0.1 to +0.1 eV for Sn, -1.2 to -0.3 eV for Ti, -1.1 to -0.3 eV for Cr, +0.3 to +0.4 eV for Fe and +0.2 to +0.9 eV for Co (at most 0.3%), and no other element was tested. A distance between such a line and another element's has that error too, and shifts between like compounds should be surer. On the molecules by which we chose the PAW files, r²SCAN's shifts differed on average from those of all-electron PySCF, whose whole core relaxes, by 0.14 eV for Zn (6%; 3 molecules; 0.29 eV in the final-state part alone), 0.05 eV for C (1%; 10 molecules; 0.03 eV in the final-state part alone) and 0.19 eV for Ta (6%; 3 molecules; 0.07 eV in the final-state part alone). In tests on Al, Cu or Ru, a line moved by 0.02 eV on average and 0.07 at most with the holes twice as far apart, at the same coverage (6 holes, in PBEsol); by 0.01 eV on average and 0.02 at most with a finer k-mesh (6 holes, in PBEsol); by 0.04 eV on average and 0.14 at most with a cutoff of 600 eV and exact projectors (6 holes, in r²SCAN). At the top of a tall species the holes' distance moved one by 0.11 eV. No thicker slab of a metal was tested. No shift of a surface species from a free molecule was checked against measurements, and such a one also has the error of the face's vacuum level. The lines are for this coverage, and include the field of the species in the other cells. In three PBEsol tests outside metals, a quarter of the coverage moved a line by 0.14 to 0.37 eV, or 14 to 27% of the species' change to the vacuum level. A line also depends on its structure: bonds 0.02 Å shorter moved one molecule's Hf 4f by 0.22 eV.", "substrate": {"about": "Its own lines are of a hole in a supercell of 64 atoms of the bulk crystal, at the slab's calculated lattice. The scales' crystals have lattices of their own, so even a pure metal's line can differ a little from the one that sets its scale.", "binding_energy_eV": {"Ta 4f7/2": {"r²SCAN": 21.57, "RPBE": 21.57, "PBEsol": 21.57}}, "clean_face's_work_function_eV": {"r²SCAN": 4.89, "RPBE": 4.66, "PBEsol": 4.88}, "work_function_with_the_species_in_r²SCAN_eV": 4.43}, "lines": [{"line": "Zn 2p3/2", "atom": "Zn1", "which_is": "Zn in C2H5Zn, bonded to C, and to 3 Ta of the surface", "atoms_like_it_with_itself": 1, "bond_lengths_ang": {"C": [1.96], "surface Ta": [2.81, 2.83, 2.88]}, "height_over_the_clean_face's_outermost_heavy_atom_ang": 2.2, "binding_energy_eV": {"r²SCAN": 1021.09, "RPBE": 1021.14, "PBEsol": 1021.13}, "shifts": [{"from": "free ZnEt2's Zn bonded to 2 C", "eV": {"r²SCAN": -2.44, "RPBE": -2.48, "PBEsol": -2.35}, "initial-state_part_in_r²SCAN_eV": 0.89, "final-state_part_in_r²SCAN_eV": -3.33}], "in_r²SCAN": {"bader_charge_without_and_with_the_hole_e": [0.08, 0.21], "species'_gain_of_bader_electrons_with_the_hole": 0.91, "correction_for_the_hole's_images_already_included_eV": 0.0}}, {"line": "C 1s", "atom": "C2", "which_is": "C in C2H5, bonded to 2 H and C, and to 3 Ta of the surface", "atoms_like_it_with_itself": 1, "bond_lengths_ang": {"H": [1.13, 1.13], "C": [1.53], "surface Ta": [2.33, 2.47, 2.47]}, "height_over_the_clean_face's_outermost_heavy_atom_ang": 1.7, "binding_energy_eV": {"r²SCAN": 284.54, "RPBE": 284.58, "PBEsol": 284.66}, "shifts": [{"from": "free ZnEt2's C bonded to 2 H, C and Zn", "eV": {"r²SCAN": -0.02, "RPBE": -0.19, "PBEsol": -0.07}, "initial-state_part_in_r²SCAN_eV": 2.87, "final-state_part_in_r²SCAN_eV": -2.89}], "in_r²SCAN": {"bader_charge_without_and_with_the_hole_e": [-0.6, -1.27], "species'_gain_of_bader_electrons_with_the_hole": 0.63, "correction_for_the_hole's_images_already_included_eV": 0.0}}, {"line": "C 1s", "atom": "C3", "which_is": "C in C2H5, bonded to 3 H and C, and to Ta of the surface", "atoms_like_it_with_itself": 1, "bond_lengths_ang": {"H": [1.09, 1.09, 1.15], "C": [1.53], "surface Ta": [2.58]}, "height_over_the_clean_face's_outermost_heavy_atom_ang": 2.7, "binding_energy_eV": {"r²SCAN": 284.97, "RPBE": 284.98, "PBEsol": 284.97}, "shifts": [{"from": "free ZnEt2's C bonded to 3 H and C", "eV": {"r²SCAN": -0.51, "RPBE": -0.69, "PBEsol": -0.56}, "initial-state_part_in_r²SCAN_eV": 2.36, "final-state_part_in_r²SCAN_eV": -2.87}], "in_r²SCAN": {"bader_charge_without_and_with_the_hole_e": [-0.09, -1.13], "species'_gain_of_bader_electrons_with_the_hole": 0.58, "correction_for_the_hole's_images_already_included_eV": -0.01}}, {"line": "C 1s", "atom": "C4", "which_is": "C in C2H5Zn, bonded to 2 H, C and Zn", "atoms_like_it_with_itself": 1, "bond_lengths_ang": {"H": [1.09, 1.1], "C": [1.53], "Zn": [1.96]}, "height_over_the_clean_face's_outermost_heavy_atom_ang": 4.2, "doubt": "The hole draws much of an electron from the slab, although it lies over 4 Å above the surface. That state may be weak in a spectrum, whose main line would then lie higher.", "binding_energy_eV": {"r²SCAN": 283.06, "RPBE": 283.21, "PBEsol": 283.28}, "shifts": [{"from": "free ZnEt2's C bonded to 2 H, C and Zn", "eV": {"r²SCAN": -1.5, "RPBE": -1.56, "PBEsol": -1.46}, "initial-state_part_in_r²SCAN_eV": 0.62, "final-state_part_in_r²SCAN_eV": -2.12}], "in_r²SCAN": {"bader_charge_without_and_with_the_hole_e": [-0.32, -1.13], "species'_gain_of_bader_electrons_with_the_hole": 0.68, "correction_for_the_hole's_images_already_included_eV": -0.13}}, {"line": "C 1s", "atom": "C5", "which_is": "C in C2H5Zn, bonded to 3 H and C", "atoms_like_it_with_itself": 1, "bond_lengths_ang": {"H": [1.09, 1.09, 1.1], "C": [1.53]}, "height_over_the_clean_face's_outermost_heavy_atom_ang": 4.6, "doubt": "The hole draws much of an electron from the slab, although it lies over 4 Å above the surface. That state may be weak in a spectrum, whose main line would then lie higher.", "binding_energy_eV": {"r²SCAN": 284.31, "RPBE": 284.43, "PBEsol": 284.38}, "shifts": [{"from": "free ZnEt2's C bonded to 3 H and C", "eV": {"r²SCAN": -1.17, "RPBE": -1.24, "PBEsol": -1.15}, "initial-state_part_in_r²SCAN_eV": 0.55, "final-state_part_in_r²SCAN_eV": -1.72}], "in_r²SCAN": {"bader_charge_without_and_with_the_hole_e": [-0.03, -1.09], "species'_gain_of_bader_electrons_with_the_hole": 0.56, "correction_for_the_hole's_images_already_included_eV": -0.19}}, {"line": "Ta 4f7/2", "atom": "Ta6", "which_is": "surface Ta bonded to H and 10 Ta, and to 2 C of the species", "atoms_like_it_with_itself": 1, "bond_lengths_ang": {"H": [2.1], "Ta": "2.86 to 3.32", "species C": [2.33, 2.58]}, "height_over_the_clean_face's_outermost_heavy_atom_ang": 0.1, "binding_energy_eV": {"r²SCAN": 22.12, "RPBE": 22.09, "PBEsol": 22.1}, "shifts": [{"from": "the substrate's own line", "eV": {"r²SCAN": 0.56, "RPBE": 0.53, "PBEsol": 0.53}, "initial-state_part_in_r²SCAN_eV": 0.63, "final-state_part_in_r²SCAN_eV": -0.07}], "in_r²SCAN": {"bader_charge_without_and_with_the_hole_e": [0.31, -0.41], "correction_for_the_hole's_images_already_included_eV": 0.0}}, {"line": "Ta 4f7/2", "atom": "Ta7", "which_is": "surface Ta bonded to H and 10 Ta, and to C of the species", "atoms_like_it_with_itself": 2, "bond_lengths_ang": {"H": [2.16], "Ta": "2.80 to 3.34", "species C": [2.47]}, "height_over_the_clean_face's_outermost_heavy_atom_ang": 0.1, "binding_energy_eV": {"r²SCAN": 22.07, "RPBE": 22.03, "PBEsol": 22.03}, "shifts": [{"from": "the substrate's own line", "eV": {"r²SCAN": 0.5, "RPBE": 0.46, "PBEsol": 0.46}, "initial-state_part_in_r²SCAN_eV": 0.6, "final-state_part_in_r²SCAN_eV": -0.1}], "in_r²SCAN": {"bader_charge_without_and_with_the_hole_e": [0.1, -0.6], "correction_for_the_hole's_images_already_included_eV": 0.0}}, {"line": "Ta 4f7/2", "atom": "Ta8", "which_is": "surface Ta bonded to 10 Ta, and to Zn of the species", "atoms_like_it_with_itself": 3, "bond_lengths_ang": {"Ta": "2.76 to 3.31", "species Zn": [2.88]}, "height_over_the_clean_face's_outermost_heavy_atom_ang": 0.0, "binding_energy_eV": {"r²SCAN": 21.88, "RPBE": 21.86, "PBEsol": 21.87}, "shifts": [{"from": "the substrate's own line", "eV": {"r²SCAN": 0.31, "RPBE": 0.29, "PBEsol": 0.3}, "initial-state_part_in_r²SCAN_eV": 0.42, "final-state_part_in_r²SCAN_eV": -0.11}], "in_r²SCAN": {"bader_charge_without_and_with_the_hole_e": [-0.04, -0.76], "range_of_the_like_atoms'_initial-state_shifts_from_this_one_eV": [-0.03, 0.03], "correction_for_the_hole's_images_already_included_eV": 0.0}}], "agreement_of_the_functionals": {"shifts_whose_sign_they_agree_on": 7, "shifts_whose_sign_they_disagree_on": 0, "other_shifts_within_0.1_eV_of_zero_in_one_or_more": 1, "their_mean_span": "0.10 eV, or 11% of the shifts' mean size"}, "clean_face's_top_atoms'_binding_energies_in_r²SCAN_eV": ["Ta bonded to 10 Ta, 0.0 Å deep: 21.91", "Ta bonded to 14 Ta, 2.2 Å deep: 21.58"], "structure": {"about": "In Å, with z along the outward normal. The atoms with lines are numbered, and the rest of the species and the slab's nearest atoms follow.", "cell_ang": [[11.41, 0.0, 0.0], [-3.803, 10.757, 0.0], [0.0, 0.0, 23.0]], "atoms": ["Zn1 0.00 0.00 0.00", "C2 -4.74 -0.67 -0.50", "C3 -3.75 -1.39 0.42", "C4 -0.31 0.06 1.94", "C5 -1.12 1.30 2.34", "Ta6 -3.37 -1.64 -2.12", "Ta7 -6.23 -1.67 -2.20", "Ta8 -1.46 1.02 -2.26", "H -4.24 -2.14 1.04", "H -2.93 -1.99 -0.09", "H -3.19 -0.69 1.04", "H -4.77 0.41 -0.19", "H -5.79 -0.98 -0.19", "H -2.09 1.34 1.83", "H -1.31 1.33 3.42", "H -0.59 2.22 2.08", "H 0.66 0.05 2.44", "H -0.82 -0.86 2.23", "Ta -4.30 1.06 -2.19", "Ta -2.43 -0.29 -4.48", "Ta -0.54 2.40 -4.49", "Ta -5.28 -0.29 -4.44", "Ta 1.35 1.05 -2.23", "Ta -7.18 -2.99 -4.50", "Ta -0.47 -1.67 -2.23", "Ta -5.26 -4.33 -2.26", "Ta -9.07 -1.62 -2.21", "Ta -4.33 -2.98 -4.48", "Ta -2.45 3.73 -2.24", "Ta -2.38 -4.35 -2.24", "Ta -7.25 1.11 -2.25", "Ta 0.43 -0.30 -4.48", "Ta -8.11 -4.32 -2.24", "Ta -3.38 2.41 -4.50", "Ta -8.12 -0.30 -4.47", "Ta 0.42 3.74 -2.24", "Ta -1.47 -2.99 -4.48"]}, "run_times": ["the ground state of a slab in VASP, in PBEsol and then RPBE and then r²SCAN (79 atoms): 2,342 s on 16 vCPUs (AMD EPYC).", "a core hole of a slab in VASP, in PBEsol and then RPBE and then r²SCAN, 8 runs (79 atoms): 2,185 to 4,088 s each on 16 vCPUs (AMD EPYC, Intel Xeon)."]}